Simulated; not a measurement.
{"material": "amorphous Fe₃₀Co₂₈Ni₂₂Zr₂₀", "nominal_atomic_percent": {"Co": 28.0, "Fe": 30.0, "Ni": 22.0, "Zr": 20.0}, "how_its_cells_were_made": "The learned potential PET-OMat-S 1.0 cooled 4 melts of about 100 atoms (starting temperature 1700 to 1900 K) at 14 to 15 K/ps, with its pressure corrected to DFT's, to 45% of their starting temperature, and then to 300 K in a few ps. VASP, in r²SCAN at one k-point, with collinear spin from a ferromagnetic start, then relaxed each glass's atoms and volume at 0 K. So fast a quench leaves more disorder than a real glass has, and the composition may really crystallise or unmix.", "cell": "Number 1 of 4. One cell's values scatter about the glass's.", "atoms_in_the_cell": {"Co": 28, "Fe": 30, "Ni": 22, "Zr": 20}, "structure": {"method": "A learned potential's quench, relaxed in r²SCAN by VASP.", "cubic_cell_side_angstrom": 11.004, "positions_angstrom": {"Co": [[4.44, 3.52, 0.31], [2.44, 3.02, 2.09], [4.02, 10.41, 0.1], [10.81, 8.16, 6.26], [0.48, 4.52, 1.54], [2.52, 8.5, 0.62], [1.2, 6.69, 2.5], [1.4, 9.2, 2.51], [8.08, 10.4, 7.88], [5.35, 1.27, 10.32], [0.15, 2.24, 0.29], [6.66, 3.18, 9.05], [2.84, 1.57, 10.96], [1.64, 1.46, 9.0], [4.39, 8.32, 4.9], [4.05, 9.81, 6.94], [7.61, 0.86, 9.72], [0.48, 10.57, 4.83], [3.72, 1.48, 3.74], [3.32, 3.59, 4.78], [10.35, 8.87, 8.59], [7.47, 5.02, 2.01], [7.59, 4.97, 10.55], [5.25, 5.22, 5.27], [3.66, 0.2, 8.88], [1.44, 7.96, 9.25], [8.16, 7.01, 3.29], [1.47, 4.45, 3.74]], "Fe": [[9.26, 6.25, 5.66], [4.54, 1.41, 1.53], [9.65, 6.23, 1.31], [7.48, 5.06, 4.28], [2.91, 5.78, 8.58], [7.38, 7.35, 1.01], [4.69, 3.99, 7.17], [1.97, 8.39, 4.63], [5.15, 8.36, 0.64], [8.98, 4.58, 8.21], [9.86, 10.51, 6.5], [4.01, 2.67, 9.04], [5.08, 10.92, 5.14], [3.26, 6.19, 4.28], [0.75, 6.27, 5.1], [6.81, 5.4, 8.12], [1.71, 10.43, 10.41], [8.89, 1.79, 7.58], [2.9, 5.26, 1.63], [6.77, 2.83, 0.61], [9.0, 6.77, 9.99], [3.72, 7.36, 2.3], [3.5, 8.73, 9.18], [9.26, 3.76, 1.24], [2.73, 10.62, 4.84], [5.51, 5.69, 0.81], [2.61, 5.17, 6.28], [8.83, 2.85, 9.97], [9.94, 5.12, 3.47], [3.64, 6.7, 10.63]], "Ni": [[8.91, 1.47, 0.98], [2.34, 7.57, 6.85], [9.79, 1.61, 5.18], [6.12, 0.85, 3.27], [10.81, 3.05, 8.65], [1.2, 6.31, 10.99], [4.96, 4.99, 9.5], [5.72, 6.53, 3.18], [0.42, 1.37, 6.94], [10.28, 4.77, 10.35], [6.35, 9.36, 6.45], [6.3, 7.07, 9.81], [10.45, 10.73, 1.04], [1.33, 1.89, 4.54], [8.78, 9.01, 1.77], [5.53, 2.38, 5.17], [8.38, 9.24, 10.2], [6.82, 7.04, 5.47], [8.54, 8.92, 5.4], [1.92, 3.58, 7.78], [7.56, 0.44, 5.45], [10.66, 2.63, 2.93]], "Zr": [[3.09, 1.67, 6.51], [5.98, 9.57, 9.22], [3.99, 9.91, 2.69], [10.18, 0.35, 9.47], [0.21, 6.1, 8.05], [1.85, 3.97, 10.32], [1.47, 0.69, 2.21], [4.85, 7.05, 7.3], [6.9, 10.75, 1.01], [6.71, 9.06, 3.69], [5.1, 3.83, 2.93], [5.94, 1.13, 7.53], [8.17, 7.74, 7.69], [9.32, 10.95, 3.37], [8.02, 2.59, 3.39], [10.36, 8.1, 3.66], [7.5, 3.58, 6.28], [1.5, 10.01, 7.43], [10.87, 3.76, 5.84], [10.82, 8.42, 0.28]]}}, "density": {"method": "The volume that VASP's r²SCAN gave after the learned potential's quench.", "known_error": "Against 31 measured amorphous metals it was 3% high on average, and its root-mean-square error in a change was 9%.", "g_per_cm3": 8.03}}